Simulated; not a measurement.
{"conductor": "Ru (hcp)", "grain_boundary": "asymmetric 70° boundary (10 -6 -4 1)/(8 -6 -2 -9)", "guest": "O", "series": ["One O atom in each repeat of the asymmetric 70° boundary (10 -6 -4 1)/(8 -6 -2 -9) of Ru (hcp)"], "method_of_the_energies": "Plane-wave PAW DFT in our DFT code, at 0 K, without vibrations or spin–orbit coupling. The periodic cell has 238 atoms, and two boundaries about 16 Å apart, which an inversion makes alike. r²SCAN relaxed its atoms (to 0.015 eV/Å, on a coarser mesh, and without the program's test for saddles) and its third vector. The energies are single points on a mesh of 20 k-points in the whole zone, in a single layer along the normal, with a Gaussian smearing of 0.15 eV extrapolated to none, and with the search for lower electronic states on. Those in PBEsol and RPBE are on r²SCAN's structures, scaled evenly to each method's own bulk volume. The plane waves fade out smoothly around 540 eV in r²SCAN, 510 eV in PBEsol and 510 eV in RPBE. The segregation energy is the cost of moving the guest to the boundary from the perfect crystal, so a negative one favours the boundary. In the perfect crystal the guest has the lowest of 3 forms that r²SCAN relaxed, in holes that a learned potential proposed or in an atom's place. That cell is fixed, and has 144 sites and 66 k-points. Any of the host's atoms that are gained or lost count at the bulk's energy. The clean boundary has the same cutoffs and k-points.", "method_of_the_resistance": "Landauer transmission at zero bias between two semi-infinite perfect crystals, from plane-wave PAW DFT in our DFT code, in r²SCAN, PBEsol and LAK (the meta-GGA of Lebeda, Aschebrock and Kümmel), all on one structure. The junction's potential comes from a slab of 344 atoms, with about 15 Å or more of each crystal, k-points that span 38 Å or more, a Gaussian smearing of 0.1 eV and no search for lower electronic states. Each crystal's potential comes from a bulk run of its own. The plane waves fade out smoothly around 540 eV in r²SCAN, 510 eV in PBEsol and 570 eV in LAK. The conductance per area, G, is averaged over the electrons' energies at 300 K, with the atoms at rest, and is summed over 52 inequivalent k-points in r²SCAN, on a fixed mesh of 10×10. With G₁ and G₂ the perfect crystals' ballistic conductances, the specific resistance is 1/G − (1/G₁ + 1/G₂)/2, a formula that takes the arriving electrons' directions to be randomised. 1 fΩ m² is 10⁻¹⁵ Ω m². The junction is one boundary of the periodic cell, cut midway to the next on each side, and not relaxed again. The program's second, refined self-consistent run was left out.", "structure_found_by": "The clean boundary is the lowest that r²SCAN relaxed after a search on learned potentials. The learned potential PET-MAD relaxed one O atom in each of 152 of the boundary's holes, which gave 137 unlike sites that lie within 4 Å of its plane and beside a disturbed atom. This series takes that potential's three lowest, and others spread evenly over its ranks. This one was number 56 from the lowest, and r²SCAN relaxed it, with no annealing. The guests repeat with the cell.", "tests": "For three lone O and C atoms at such boundaries in Ru and Cu, finer meshes at the boundary changed the segregation energy by at most 0.025 eV (2.5%). A finer sum over k-points, with 15 Å of each crystal in place of 11, changed the added resistance by at most 3% of itself. Thicker grains weren't tested with a guest. Without one, grains about 1.7 times as thick changed the resistance by 7% in MoSi2, by 4% in Cu and by under 2% in seven other conductors. On 15 ordered grain boundaries in 11 conductors, 25 Å of each crystal in the slab changed the resistance by at most 0.5%. As a second code, SIESTA with TBtrans repeated 21 of our smaller general boundaries and faults in PBEsol, on the same structures and by the same formula. Of those, 9 had guests, and all were drawn at random. Our DFT code's whole resistance differed from SIESTA's by a median 0.9%, and by at most 19%.", "lab_check": "We found no usable measurement of what a known amount of an impurity adds to a boundary's resistance. On elemental metals' clean boundaries this method missed its lab check, as in earlier studies, since real polycrystals resisted up to several times as much. These energies haven't been compared with measurements.", "geometry": {"chosen": "At random, from the boundaries with unlike planes on the two sides that fit a small periodic cell, are turned by over 15° and lie over 10° from a symmetric one. It stands for a general boundary, but isn't a draw from a real film's.", "lower grain": {"plane": "(10 -6 -4 1)", "along_x": "[0 -1 1 -2]"}, "upper grain": {"plane": "(8 -6 -2 -9)", "along_x": "[-2 -5 7 0]"}, "disorientation_deg": 70, "that_smallest_equivalent_rotation's_axis_from_the_boundary's_normal_deg": 36, "largest_strain_of_either_grain_in_the_plane_percent": 0.14, "r²SCAN_lattice_constants_A": [2.704, 2.704, 4.262]}, "guests_per_nm2": 0.99, "segregation_energy_eV": {"r²SCAN": -1.01, "PBEsol": -1.04, "RPBE": -0.92}, "resistance": {"r²SCAN": {"specific_resistance_fOhm_m2": 0.893, "conductance_per_fOhm_m2": 0.6551, "perfect_crystal's_ballistic_conductance_per_fOhm_m2": {"lower grain": 1.48, "upper grain": 1.69}, "percent_of_channels_reflected": {"lower grain": 55.8, "upper grain": 61.1}, "percent_that_must_reflect_for_want_of_a_channel_at_the_same_wavevector_of_this_cell": {"lower grain": 0.0, "upper grain": 12.0}, "change_in_the_resistance_on_every_other_k_point_percent": 0.8}, "PBEsol": {"specific_resistance_fOhm_m2": 0.893, "conductance_per_fOhm_m2": 0.6539, "perfect_crystal's_ballistic_conductance_per_fOhm_m2": {"lower grain": 1.48, "upper grain": 1.68}, "percent_of_channels_reflected": {"lower grain": 55.7, "upper grain": 61.1}, "percent_that_must_reflect_for_want_of_a_channel_at_the_same_wavevector_of_this_cell": {"lower grain": 0.0, "upper grain": 13.0}, "change_in_the_resistance_on_every_other_k_point_percent": 0.5}, "LAK": {"specific_resistance_fOhm_m2": 0.902, "conductance_per_fOhm_m2": 0.6513, "perfect_crystal's_ballistic_conductance_per_fOhm_m2": {"lower grain": 1.48, "upper grain": 1.69}, "percent_of_channels_reflected": {"lower grain": 56.1, "upper grain": 61.4}, "percent_that_must_reflect_for_want_of_a_channel_at_the_same_wavevector_of_this_cell": {"lower grain": 0.0, "upper grain": 12.0}, "change_in_the_resistance_on_every_other_k_point_percent": 0.8}}, "its_range_across_methods_as_percent_of_their_mean": 1.1, "resistivity_that_one_such_boundary_across_a_line_every_10_nm_would_add_uOhm_cm": {"r²SCAN": 8.93, "PBEsol": 8.93, "LAK": 9.02}, "the_clean_boundary": {"r²SCAN_energy_J_m2": 2.21, "specific_resistance_fOhm_m2": {"r²SCAN": 0.76, "PBEsol": 0.763, "LAK": 0.765}}, "added_resistance": {"fOhm_m2": {"r²SCAN": 0.133, "PBEsol": 0.13, "LAK": 0.137}, "as_percent_of_the_clean": {"r²SCAN": 17.5, "PBEsol": 17.0, "LAK": 17.9}, "agreement": "Every method has the resistance rise.", "fOhm_m2_on_every_other_k_point": {"r²SCAN": 0.138, "PBEsol": 0.134, "LAK": 0.142}}, "the_boundary": {"about": "In r²SCAN, against the perfect crystal with as many atoms. An atom is disturbed if its dozen or so nearest neighbours lie, as a root mean square, over 0.26 Å from their places on either side. Those counts, the distances and the holes are of the host's atoms alone. A guest's neighbours reach to 1.25 times its shortest bond to another element, allowing for the atoms' sizes.", "guests": [{"height_over_the_boundary's_plane_A": -2.8, "neighbours_A": [["Ru", 2.02], ["Ru", 2.05], ["Ru", 2.11], ["Ru", 2.11], ["Ru", 2.14]], "Voronoi_volume_A3": 10.3, "Bader_charge_e": -1.0}], "the_guest_in_the_bulk": {"sort": "an added atom", "neighbours_A": [["Ru", 1.88], ["Ru", 1.91], ["Ru", 1.91], ["Ru", 1.91]], "Voronoi_volume_A3": 9.9, "Bader_charge_e": -0.98}, "farthest_that_a_host_atom_moved_A": 0.87, "with_the_guests": {"repeat's_area_A2": 100.7, "excess_volume_A3_per_A2": 0.37, "disturbed_atoms_per_nm2": 43.7, "thickness_of_their_layer_A": 8.1, "change_in_pairs_within_3.24_A_per_nm2": {"Ru–Ru": -20.8}, "shortest_distances_A": {"Ru–Ru": {"here": 2.37, "in_the_bulk": 2.64}}, "roomiest_hole's_distance_to_its_atoms_A": {"here": 2.15, "in_the_bulk": 1.89}}, "clean": {"repeat's_area_A2": 100.7, "excess_volume_A3_per_A2": 0.29, "disturbed_atoms_per_nm2": 38.7, "thickness_of_their_layer_A": 6.9, "change_in_pairs_within_3.24_A_per_nm2": {"Ru–Ru": -16.9}, "shortest_distances_A": {"Ru–Ru": {"here": 2.39, "in_the_bulk": 2.64}}, "roomiest_hole's_distance_to_its_atoms_A": {"here": 2.11, "in_the_bulk": 1.89}}}, "structure": {"repeat_in_the_plane_A": [[9.7382, 0.0, 0.0], [4.1066, 10.3436, 0.0]], "lower_crystal": {"fills_the_heights_below_A": -0.134, "vectors_A": [[-9.7382, 0.0, 0.0], [-4.1066, -10.3436, 0.0], [-3.7427, -2.0334, 0.2681]], "atoms_A": [["Ru", 5.054, 1.687, -1.586], ["Ru", 3.558, 0.169, -0.022]]}, "atoms_between_A": [["Ru", 3.559, 0.172, -0.026], ["Ru", 10.286, 10.172, 0.026], ["Ru", 6.55, 8.149, 0.284], ["Ru", 3.912, 8.476, 0.299], ["Ru", 9.916, 6.452, 0.557], ["Ru", 2.796, 6.103, 0.576], ["Ru", 6.175, 4.403, 0.764], ["Ru", 8.792, 4.071, 0.811], ["Ru", 2.442, 2.387, 1.025], ["Ru", 5.053, 2.038, 1.088], ["Ru", 8.435, 0.319, 1.293], ["Ru", 1.318, 0.008, 1.359], ["Ru", 8.784, 8.668, 1.603], ["Ru", 11.386, 8.311, 1.682], ["Ru", 5.034, 6.633, 1.811], ["Ru", 7.693, 6.272, 1.904], ["Ru", 11.057, 4.583, 2.115], ["Ru", 3.934, 4.247, 2.142], ["Ru", 9.932, 2.207, 2.397], ["Ru", 7.305, 2.57, 2.423], ["Ru", 3.532, 0.517, 2.668], ["Ru", 6.155, 0.182, 2.686], ["Ru", 3.877, 8.865, 2.927], ["Ru", 6.515, 8.529, 2.953], ["Ru", 9.957, 6.792, 3.258], ["Ru", 2.789, 6.475, 3.283], ["Ru", 6.215, 4.717, 3.501], ["Ru", 8.878, 4.417, 3.506], ["Ru", 2.425, 2.697, 3.708], ["Ru", 5.063, 2.393, 3.744], ["O", 5.712, 6.77, 3.805], ["Ru", 8.358, 0.704, 3.893], ["Ru", 1.3, 0.356, 4.021], ["Ru", 8.809, 9.04, 4.219], ["Ru", 11.459, 8.685, 4.447], ["Ru", 7.628, 6.71, 4.54], ["Ru", 3.915, 4.508, 4.721], ["Ru", 11.067, 4.974, 4.882], ["Ru", 9.97, 2.524, 5.001], ["Ru", 7.305, 2.959, 5.134], ["Ru", 4.43, 7.046, 5.344], ["Ru", 3.524, 0.808, 5.378], ["Ru", 6.119, 0.537, 5.449], ["Ru", 8.741, 5.074, 6.026], ["Ru", 6.797, 8.707, 6.042], ["Ru", 9.425, 7.689, 6.231], ["Ru", 6.105, 5.186, 6.259], ["Ru", 4.944, 2.781, 6.269], ["Ru", 8.636, 0.474, 6.298], ["Ru", 11.785, 7.116, 6.536], ["Ru", 2.312, 2.931, 6.541], ["Ru", 1.384, 0.417, 6.644], ["Ru", 4.055, 8.707, 6.991], ["Ru", 3.459, 5.152, 7.084], ["Ru", 9.349, 2.581, 7.385], ["Ru", 10.669, 4.933, 7.543], ["Ru", 6.82, 1.854, 7.669], ["Ru", 11.182, 9.489, 7.7], ["Ru", 7.539, 6.887, 7.885], ["Ru", 8.658, 9.255, 8.155], ["Ru", 7.777, 4.346, 8.161], ["Ru", 4.042, 1.563, 8.216], ["Ru", 4.976, 6.568, 8.54], ["Ru", 5.295, 3.902, 8.59], ["Ru", 6.026, 8.962, 8.659], ["Ru", 1.48, 1.347, 8.874], ["Ru", 2.636, 3.625, 9.101], ["Ru", 12.024, 6.282, 9.133], ["Ru", 8.66, 0.873, 9.292], ["Ru", 3.413, 8.606, 9.396], ["Ru", 9.365, 5.889, 9.604], ["Ru", 9.785, 3.286, 9.744], ["Ru", 5.994, 0.453, 9.772], ["Ru", 10.491, 8.256, 9.891], ["Ru", 6.734, 5.507, 10.158], ["Ru", 7.14, 2.842, 10.203], ["Ru", 7.868, 7.893, 10.357], ["Ru", 3.375, 0.138, 10.38], ["Ru", 4.141, 5.158, 10.633], ["Ru", 4.515, 2.485, 10.693], ["Ru", 4.892, 10.135, 10.897], ["Ru", 5.27, 7.527, 10.969], ["Ru", 11.28, 4.796, 11.232], ["Ru", 1.916, 2.168, 11.299], ["Ru", 11.987, 9.754, 11.464], ["Ru", 12.382, 7.161, 11.542], ["Ru", 8.634, 4.416, 11.747], ["Ru", 9.011, 1.768, 11.781], ["Ru", 9.365, 9.389, 11.977], ["Ru", 9.757, 6.775, 12.047], ["Ru", 6.019, 4.023, 12.279], ["Ru", 6.381, 1.406, 12.306], ["Ru", 6.761, 9.016, 12.518], ["Ru", 7.139, 6.42, 12.59], ["Ru", 3.408, 3.667, 12.813], ["Ru", 3.775, 1.042, 12.853], ["Ru", 4.141, 8.664, 13.08], ["Ru", 4.518, 6.045, 13.105], ["Ru", 10.502, 3.295, 13.349], ["Ru", 1.148, 0.68, 13.391], ["Ru", 11.248, 8.291, 13.614], ["Ru", 11.632, 5.67, 13.666], ["Ru", 7.883, 2.927, 13.877], ["Ru", 8.267, 0.303, 13.92], ["Ru", 8.632, 7.921, 14.144], ["Ru", 9.008, 5.309, 14.192], ["Ru", 5.27, 2.561, 14.414], ["Ru", 9.75, 10.286, 14.453], ["Ru", 6.01, 7.552, 14.679], ["Ru", 6.387, 4.941, 14.726], ["Ru", 2.648, 2.191, 14.948], ["Ru", 7.128, 9.92, 14.992], ["Ru", 3.391, 7.181, 15.218], ["Ru", 3.767, 4.565, 15.265], ["Ru", 9.761, 1.825, 15.491], ["Ru", 4.507, 9.555, 15.535], ["Ru", 10.503, 6.816, 15.756], ["Ru", 10.882, 4.2, 15.799], ["Ru", 7.14, 1.459, 16.026], ["Ru", 11.626, 9.183, 16.069]], "upper_crystal": {"fills_the_heights_above_A": 16.178, "vectors_A": [[-9.7382, 0.0, 0.0], [-4.1066, -10.3436, 0.0], [0.7426, 4.988, 0.2679]], "atoms_A": [["Ru", 7.883, 6.446, 16.29], ["Ru", 8.261, 3.83, 16.334]]}}, "run_times": ["relaxations of the guest in the boundary's holes, on the learned potential PET-MAD (238 atoms): 637 s on 32 vCPUs (AMD EPYC).", "r²SCAN relaxation of the boundary with its guest, in our DFT code (238 atoms): 27 s on one H200.", "r²SCAN single points of the grains' perfect crystals, in our DFT code, 2 runs (2 atoms): 10 to 12 s each on one H200.", "r²SCAN relaxation of the clean boundary, in our DFT code (236 atoms): 16 s on one H200.", "relaxations of the guest in the perfect crystal's holes, on the learned potential PET-MAD (145 atoms): 95 s on 16 vCPUs (Intel Xeon).", "r²SCAN relaxation of the guest in the perfect crystal, in our DFT code, 3 runs (144 to 145 atoms): 184 to 344 s each on 16 vCPUs (AMD EPYC).", "r²SCAN single point of the perfect supercell, in our DFT code (144 atoms): 56 s on 16 vCPUs (AMD EPYC).", "r²SCAN single point of the guest in the perfect crystal, in our DFT code (145 atoms): 90 s on one H200.", "r²SCAN single point of the perfect supercell, in our DFT code (144 atoms): 72 s on one H200.", "PBEsol relaxation of the bulk, in our DFT code (2 atoms): 8 s on 16 vCPUs (AMD EPYC).", "PBEsol single point of the guest in the perfect crystal, in our DFT code (145 atoms): 56 s on one H200.", "PBEsol single point of the perfect supercell, in our DFT code (144 atoms): 40 s on one H200.", "RPBE relaxation of the bulk, in our DFT code (2 atoms): 9 s on 16 vCPUs (AMD EPYC).", "RPBE single point of the guest in the perfect crystal, in our DFT code (145 atoms): 57 s on one H200.", "RPBE single point of the perfect supercell, in our DFT code (144 atoms): 44 s on one H200.", "r²SCAN single point of the bicrystal with its guests, in our DFT code (238 atoms): 105 s on one H200.", "PBEsol single point of the bicrystal with its guests, in our DFT code (238 atoms): 51 s on one H200.", "PBEsol single points of the grains' perfect crystals, in our DFT code (2 atoms): 13 s on one H200.", "RPBE single point of the bicrystal with its guests, in our DFT code (238 atoms): 52 s on one H200.", "RPBE single points of the grains' perfect crystals, in our DFT code (2 atoms): 9 s on one H200.", "r²SCAN single point of the bicrystal, in our DFT code (236 atoms): 90 s on one H200.", "PBEsol single point of the bicrystal, in our DFT code (236 atoms): 50 s on one H200.", "RPBE single point of the bicrystal, in our DFT code (236 atoms): 46 s on one H200.", "r²SCAN transmission in our DFT code, 2 runs (343 to 344 atoms): 297 to 309 s each on one H200.", "PBEsol transmission in our DFT code, 2 runs (343 to 344 atoms): 276 to 279 s each on one H200.", "LAK transmission in our DFT code, 2 runs (343 to 344 atoms): 324 to 331 s each on one H200.", "r²SCAN relaxation of the boundary with its guests taken out again, in our DFT code (236 atoms): 26 s on one H200."]}